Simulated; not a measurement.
{"formula": "Y2Se3", "space_group": "Fddd", "property": "point defect", "of": {"defect": "Ca on Y's site", "site": ["Y", "16g", 0.125, 0.125, 0.3779]}, "method": {"name": "r²SCAN+rVV10 supercell at one k-point, searched from several starting structures in PBEsol, corrected for its size, and set against HSE06's band edges", "program": "VASP 6.6.1, with our DFT code for the band edges and the permittivity, and pydefect 0.10.1 for the correction", "known_error": "Twenty-four acceptors' levels were 0.26 eV from measured ones on average, and mostly too deep; formation energies were 0.5 eV off for Schottky and Frenkel pairs, nearly all in halides, and a like calculation of neutral oxygen vacancies was 0.8 eV off."}, "notes": ["Only the nearest neighbours are listed, so longer bonds may be left out.", "The remaining notes are on the crystal's structure and ground state.", "The gap in r²SCAN+rVV10 is typically 20 to 30% too narrow, by our tests."], "caution": "Some of these results are doubtful; see the notes after them.", "values": {"host_band_gap_eV": 2.07, "stable_charges": [0, -1], "transition_levels": [{"charges": "0/-1", "above_valence_band_eV": 0.04, "below_conduction_band_eV": 2.03, "kind": "shallow acceptor"}], "formation_energy_with_fermi_level_at_valence_band_top_eV": {"+1": 2.18, "0": 1.5, "-1": 1.54}, "formation_energy_with_fermi_level_in_mid_gap_eV": 0.5, "growth_for_these_energies": {"favours_the_defect": "most", "chemical_potentials_from_elements_at_0_K_eV": {"Ca": -4.46, "Y": -5.13}, "in_equilibrium_with": ["solid Y₈Se₁₅ (structure by analogy)", "solid CaY₂Se₄ (structure by analogy)"]}}, "structure": {"origin_choice": 2, "cell": {"a": 8.176, "b": 11.46, "c": 24.404}, "sites": [["Y", "16g", 0.125, 0.125, 0.0409], ["Y", "16g", 0.125, 0.125, 0.3779], ["Se", "16e", 0.368, 0.125, 0.125], ["Se", "32h", 0.1178, 0.3729, 0.2063]], "relaxed_in": "r²SCAN+rVV10", "starting_structure": "a calculated one from the Materials Project"}, "ground_state": {"method": "r²SCAN+rVV10", "program": "our DFT code", "energy_above_hull_meV_per_atom": 0, "magnetic_order": "none"}, "notes_on_the_results": {"notes": ["Charges from +1 to −1 were calculated, in a supercell of 60 atoms whose images lie 11.5 Å apart. There, at one mean-value k-point, away from Γ, VASP relaxed ten defect structures with PBEsol, and then, with r²SCAN+rVV10, the best at each charge that the defect held. A relaxation stops, often at its first step in the second functional, once it is predicted to gain under 4 meV more in the first or 8 meV in the second, and that gain is counted. One that runs out of steps may have up to 50 meV left. The size correction (after Kumagai and Oba) uses a static permittivity of 14.3 to 15.1 by axis. Of two sites it is on the one that is lowest at a charge of −1, by 0.12 eV in PBEsol. Its other charges were started only there, and on another site its levels may differ.", "Aligned by the mean electrostatic potential, HSE06's valence-band top lies 0.26 eV below r²SCAN+rVV10's, and its conduction-band bottom 0.16 eV above r²SCAN+rVV10's, whose gap is 1.65 eV with the supercell's settings. Unless it is said below, a deep level stays put while those edges move, so its depth changes by that edge's shift.", "The level (0/−1) is shallow: no deeper state of its hole was found by a search that began in PBEsol, and a hydrogen-like model with a calculated band mass of 0.64 free-electron masses binds it by roughly 0.04 eV. No positive state was found to be stable in the gap (though the crossing (+1/−1) lies only 0.32 eV inside the valence band).", "At a charge of −1, it has 6 Se at 2.91 to 2.94 Å, where Y had 6 Se at 2.86 Å.", "At a charge of +1 it or the atoms near it can rearrange, but the best such structure that was found misses being stable by 0.68 eV where it comes nearest: it has 6 Se at 2.73 to 2.97 Å, where Y had 6 Se at 2.86 Å, and lies 0.6 Å off the site, and 2 Se atoms have moved 0.8 Å towards the defect's site, and two Se have formed a bond of 2.49 Å.", "With the Fermi level less than 0.53 eV below the conduction-band bottom its energy is below zero, so it would form until it had pushed the Fermi level back."]}, "run_times": {"this_property": ["Our DFT code, r²SCAN single point (20 atoms, 25 k-points): 19 s on 4 vCPUs (AMD EPYC).", "Our DFT code, r²SCAN single point (20 atoms, 96 k-points): 13 s on 16 vCPUs (AMD EPYC).", "Our DFT code, r²SCAN single point with band energies (20 atoms, 25 k-points, bands at 33 k-points): 14 s on 16 vCPUs (AMD EPYC).", "Our DFT code, r²SCAN single point with band energies (20 atoms, 25 k-points, bands at 8 k-points): 22 s on 4 vCPUs (AMD EPYC).", "Our DFT code, HSE06 single point with band energies (20 atoms, 25 k-points, bands at 1 k-point): 2.8 min on 32 vCPUs (AMD EPYC).", "Our DFT code, r²SCAN single point with band energies (20 atoms, 32 k-points, bands at 4 k-points): 20 s on 4 vCPUs (AMD EPYC).", "Our DFT code, r²SCAN DFPT Γ-point phonons, permittivity and Born charges with their ground state (20 atoms, 32 k-points, further k-points of its own for the field's response): 2.4 min on 16 vCPUs (AMD EPYC).", "pydefect, finite-size charge corrections, 14 runs: 2 to 3 s each on 4 vCPUs (AMD EPYC), summing to 36 s.", "Its runs, timed or not, include those on the perfect crystal, and any on an element, but not those behind its hull of competing phases."]}}